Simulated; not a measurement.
{"material": "amorphous SiO₂/largely crystalline HfO₂ with an oxide layer of 50% Eu and 50% Rb", "family": "dipole layers between amorphous silica and largely crystalline hafnia", "design": {"dopant": "Eu", "codopant": "Rb", "share": 50}, "added_cations_1e14_per_cm2": {"Eu": 3.63, "Rb": 3.63}, "method": "Learned potentials made this structure. NEP89 quenched the two films, and PET-MAD relaxed them, and then, with every mass set to 25 u, melted the middle of the stack at 5000 K, held it at 3200 K for 4.5 ps, cooled it to 1400 K in 9 ps and then to 100 K, and relaxed it. r²SCAN in VASP at 420 eV (PAW, Γ point, dipole correction) then relaxed it for up to 12 steps, towards 0.12 eV/Å. Atoms tagged 0 stayed where the potentials put them, and those tagged 2 moved as one body. A threshold shift is the vacuum step of a blank, which is the same stack with a layer of HfO₂, less this stack's. The learned potential is poor for open 4f shells, so it melted Y in place of Eu, and only the DFT relaxation tells the two apart. There Eu is trivalent, with its 4f electrons held in the core, so their levels are left out of the gap. Our DFT code has no PAW file of Eu, Gd or Yb with 4f in the core, so VASP calculated these cells. The undoped ones are our DFT code's.", "check_against_measurements": "This method missed its check: for six elements, differences between mean shifts were 0.32 V off, where 0.25 was allowed and predicting no change gives 0.44. That supports a large change's direction, and not its size. The other quantities are unchecked. No measured shift was compared for Eu. No measured shift was compared for Rb.", "limits": "There is no silicon channel, gate metal or fixed charge, and the layer was put at the interface by hand. The potentials have no explicit long-range electrostatics. PET-MAD's energies favour large dipoles more than r²SCAN's do, so it probably exaggerates differences between layers. The slab's free faces can set its gap. The melt's height is fixed by an assumed volume for each oxide, which the added thickness mostly repeats.", "note": "This is one small glass. Its step scatters from glass to glass by 0.6 to 1.2 V, depending on the layer, so only the mean of many is a prediction. A state's shares are of its weight inside VASP's PAW spheres, and another division would give other shares.", "zero_of_the_shifts": "The blank only adds HfO₂ to HfO₂, which should shift nothing, yet its vacuum step lies 0.26 ± 0.05 V from that of the stack with no layer, for an unknown cause. So the zero of these shifts is unsure by about that much, and those from the blank were mostly more negative than the measured ones.", "threshold_shift_of_all_cells_V": {"mean": -1.35, "standard_error": 0.097, "cells": 124, "mean_from_the_stack_with_no_layer": -1.085}, "r2SCAN": {"vacuum_step_hafnia_less_silica_eV": 0.145, "slab_gap_eV": 3.878, "highest_filled_state_shares": {"O": 0.92, "Si": 0.0, "Hf": 0.08, "Eu": 0.01, "Rb": 0.0}, "lowest_empty_state_shares": {"O": 0.32, "Si": 0.12, "Hf": 0.06, "Eu": 0.46, "Rb": 0.03}, "threshold_shift_V": -2.53, "largest_force_left_eV_per_angstrom": 0.145, "dopants": {"Eu": {"effective_coordination_number": 4.97, "oxygen_bond_angstrom": 2.293, "share_of_its_oxygens_on_Si": 0.59, "share_of_its_oxygens_on_Hf": 0.47}, "Rb": {"effective_coordination_number": 6.52, "oxygen_bond_angstrom": 2.973, "share_of_its_oxygens_on_Si": 0.73, "share_of_its_oxygens_on_Hf": 0.31}}, "Si_O_Si_bridges": 43, "oxygens_on_one_Si": 11, "O_O_bonds": 0}, "structure_from_the_learned_potentials": {"cell_angstrom": [10.5, 10.5, 29.0], "elements": "O Si Si Si O O O Si O O O Si Si O Si O Si Si Si O Si O O Si O O O Si Si O O O O O Si O O Si O O Si O O O O Si O O Si O O O O Si O Si O O O Si Si O O Si O O O O O O O O Hf O O Hf O O O O Hf O O Hf Hf O Hf O O O Hf O Hf O O O O O Hf O Hf O O O Hf O O Hf O O Hf Hf O O Hf O O O O Hf Hf O O O O Hf O Hf O O Hf O O O Hf O O O Hf O Hf O O Hf Eu O Eu O O Rb O Rb Rb Rb O O O O Eu Eu", "tags": "1110001111100100011011100101100111000101100000110010101100000111001000012121221112122112221111122121211122121111212222112211112222121122222211211111111111111111", "positions_angstrom": [[4.714, 2.21, 12.076], [5.3, 3.207, 10.923], [6.446, 7.274, 9.017], [1.159, 3.825, 5.833], [6.919, 7.622, 5.849], [6.469, 1.469, 6.07], [9.855, 2.696, 11.93], [0.534, 5.51, 13.873], [9.956, 0.362, 12.832], [7.942, 0.721, 11.099], [3.896, 9.534, 11.242], [8.874, 3.632, 6.159], [10.361, 4.846, 8.334], [8.877, 2.833, 15.853], [3.841, 4.795, 5.637], [1.033, 4.197, 7.42], [7.846, 0.888, 6.748], [7.053, 1.07, 9.774], [4.612, 9.585, 9.799], [4.77, 3.497, 5.238], [9.912, 4.252, 11.402], [10.157, 0.925, 10.078], [1.813, 8.735, 12.715], [8.081, 8.376, 6.733], [1.217, 0.791, 8.07], [0.548, 5.041, 12.255], [1.856, 8.238, 7.251], [10.273, 3.617, 16.312], [0.604, 10.43, 9.267], [8.982, 2.022, 6.452], [10.392, 9.069, 8.702], [6.562, 2.584, 10.099], [5.351, 8.15, 9.808], [8.474, 4.884, 11.697], [2.26, 1.358, 6.967], [3.602, 4.779, 7.236], [3.718, 9.927, 8.46], [9.461, 1.134, 11.53], [2.317, 4.683, 5.045], [0.122, 4.058, 14.571], [3.659, 1.716, 13.26], [7.567, 8.204, 8.292], [1.594, 2.268, 5.818], [10.159, 4.002, 5.207], [4.715, 6.122, 5.315], [6.066, 3.047, 6.121], [5.824, 4.548, 11.651], [5.712, 0.221, 9.823], [0.318, 7.854, 7.726], [0.245, 6.421, 8.5], [1.619, 9.864, 10.354], [8.157, 9.908, 6.191], [10.027, 6.752, 14.067], [4.162, 3.597, 8.178], [0.624, 5.04, 16.681], [7.037, 5.656, 11.572], [7.372, 3.883, 5.597], [3.384, 2.216, 7.779], [7.768, 0.681, 8.333], [3.17, 9.232, 7.084], [5.41, 7.195, 6.325], [4.186, 3.715, 9.801], [7.119, 6.226, 10.012], [2.388, 9.86, 11.772], [5.585, 6.609, 7.84], [2.811, 0.039, 6.191], [2.453, 0.861, 12.423], [9.612, 7.793, 6.605], [8.996, 4.578, 7.481], [4.389, 8.449, 6.393], [5.712, 3.369, 7.693], [4.159, 0.761, 14.49], [4.2, 0.062, 23.527], [7.222, 6.667, 18.197], [5.672, 0.063, 22.142], [3.248, 10.476, 19.685], [2.907, 8.82, 23.899], [8.192, 7.061, 21.947], [7.424, 0.523, 17.948], [4.258, 8.756, 19.51], [0.638, 1.946, 18.717], [8.195, 3.562, 21.949], [7.134, 8.876, 20.267], [4.2, 3.562, 23.529], [6.784, 5.315, 22.433], [4.288, 5.497, 19.743], [0.501, 5.351, 18.747], [5.667, 7.064, 22.14], [0.101, 1.812, 23.95], [0.1, 8.814, 23.952], [5.799, 1.82, 18.556], [9.588, 1.931, 20.092], [8.389, 3.586, 19.831], [7.012, 1.77, 20.272], [1.804, 5.402, 20.349], [2.946, 0.063, 21.941], [5.348, 8.811, 23.955], [1.763, 8.856, 20.21], [9.452, 3.562, 23.53], [2.894, 8.525, 15.914], [1.533, 5.317, 22.428], [10.151, 9.094, 16.446], [1.879, 3.629, 18.53], [9.554, 8.882, 19.877], [1.537, 1.814, 22.426], [0.416, 7.066, 22.137], [6.82, 6.763, 12.645], [6.787, 1.812, 22.435], [1.875, 1.73, 20.275], [9.494, 5.281, 20.104], [3.08, 10.488, 16.12], [8.335, 7.108, 19.78], [5.672, 3.564, 22.143], [6.966, 5.241, 20.325], [1.536, 8.815, 22.425], [0.421, 0.064, 22.136], [0.098, 5.314, 23.952], [5.345, 5.314, 23.955], [9.834, 3.602, 18.161], [3.32, 3.56, 19.845], [9.45, 7.063, 23.529], [8.198, 0.056, 21.949], [4.375, 1.672, 20.033], [9.924, 7.031, 18.364], [1.973, 7.005, 18.21], [8.368, 0.075, 19.826], [2.944, 3.565, 21.945], [9.454, 0.06, 23.529], [8.158, 5.315, 23.903], [8.161, 1.815, 23.904], [0.397, 8.827, 18.371], [2.904, 5.319, 23.899], [1.962, 0.036, 18.053], [4.863, 5.942, 16.844], [6.785, 8.813, 22.433], [2.94, 7.072, 21.943], [0.419, 3.565, 22.137], [2.908, 1.816, 23.898], [4.197, 7.065, 23.528], [5.348, 1.812, 23.955], [3.129, 7.18, 19.897], [1.42, 0.178, 15.048], [8.158, 8.812, 23.905], [5.854, 5.195, 18.445], [9.146, 0.687, 16.473], [4.466, 0.508, 17.65], [0.817, 1.963, 13.933], [4.613, 3.447, 18.259], [7.082, 3.52, 18.263], [7.616, 5.731, 15.186], [0.65, 2.193, 16.51], [3.867, 6.657, 12.295], [9.181, 8.142, 11.673], [5.922, 8.688, 17.214], [9.97, 0.263, 18.378], [1.967, 6.146, 14.346], [2.759, 2.911, 13.825], [10.278, 4.239, 9.821], [2.833, 6.154, 16.357], [0.923, 8.469, 14.687]]}, "structure_after_r2SCAN": {"cell_angstrom": [10.5, 10.5, 29.0], "elements": "O Si Si Si O O O Si O O O Si Si O Si O Si Si Si O Si O O Si O O O Si Si O O O O O Si O O Si O O Si O O O O Si O O Si O O O O Si O Si O O O Si Si O O Si O O O O O O O O Hf O O Hf O O O O Hf O O Hf Hf O Hf O O O Hf O Hf O O O O O Hf O Hf O O O Hf O O Hf O O Hf Hf O O Hf O O O O Hf Hf O O O O Hf O Hf O O Hf O O O Hf O O O Hf O Hf O O Hf Eu O Eu O O Rb O Rb Rb Rb O O O O Eu Eu", "tags": "1110001111100100011011100101100111000101100000110010101100000111001000012121221112122112221111122121211122121111212222112211112222121122222211211111111111111111", "positions_angstrom": [[4.801, 2.261, 12.039], [5.342, 3.279, 10.903], [6.439, 7.29, 9.012], [1.159, 3.825, 5.833], [6.919, 7.622, 5.849], [6.469, 1.469, 6.07], [9.816, 2.742, 11.88], [0.449, 5.728, 13.687], [9.908, 0.425, 12.873], [7.918, 0.753, 11.09], [3.95, 9.643, 11.232], [8.874, 3.632, 6.159], [10.361, 4.846, 8.334], [8.544, 3.28, 15.646], [3.841, 4.795, 5.637], [1.033, 4.197, 7.42], [7.846, 0.888, 6.748], [7.055, 1.13, 9.758], [4.638, 9.641, 9.785], [4.77, 3.497, 5.238], [9.886, 4.299, 11.362], [10.14, 0.896, 10.103], [1.857, 8.891, 12.673], [8.081, 8.376, 6.733], [1.217, 0.791, 8.07], [0.552, 5.14, 12.103], [1.856, 8.238, 7.251], [9.968, 3.984, 16.077], [0.6, 10.438, 9.266], [8.982, 2.022, 6.452], [10.392, 9.069, 8.702], [6.61, 2.659, 10.074], [5.383, 8.208, 9.799], [8.46, 4.936, 11.676], [2.26, 1.358, 6.967], [3.602, 4.779, 7.236], [3.718, 9.927, 8.46], [9.435, 1.162, 11.544], [2.317, 4.683, 5.045], [-0.049, 4.304, 14.365], [3.712, 1.822, 13.203], [7.567, 8.204, 8.292], [1.594, 2.268, 5.818], [10.159, 4.002, 5.207], [4.715, 6.122, 5.315], [6.066, 3.047, 6.121], [5.825, 4.636, 11.622], [5.698, 0.314, 9.746], [0.318, 7.854, 7.726], [0.245, 6.421, 8.5], [1.67, 9.922, 10.309], [8.157, 9.908, 6.191], [9.951, 6.983, 13.758], [4.162, 3.597, 8.178], [0.194, 5.463, 16.41], [7.043, 5.729, 11.549], [7.372, 3.883, 5.597], [3.384, 2.216, 7.779], [7.768, 0.681, 8.333], [3.17, 9.232, 7.084], [5.41, 7.195, 6.325], [4.2, 3.733, 9.789], [7.134, 6.234, 9.97], [2.438, 9.995, 11.727], [5.585, 6.609, 7.84], [2.811, 0.039, 6.191], [2.496, 1.02, 12.316], [9.612, 7.793, 6.605], [8.996, 4.578, 7.481], [4.389, 8.449, 6.393], [5.712, 3.369, 7.693], [4.212, 0.846, 14.401], [3.981, 0.494, 23.23], [7.047, 7.078, 17.945], [5.453, 0.495, 21.845], [3.058, 10.91, 19.446], [2.688, 9.251, 23.602], [7.973, 7.493, 21.65], [7.17, 0.935, 17.717], [4.011, 9.17, 19.232], [0.393, 2.35, 18.439], [7.976, 3.994, 21.651], [6.92, 9.304, 19.972], [3.981, 3.994, 23.232], [6.565, 5.747, 22.136], [4.027, 5.973, 19.318], [0.24, 5.772, 18.472], [5.448, 7.495, 21.842], [-0.118, 2.244, 23.653], [-0.119, 9.245, 23.655], [5.575, 2.256, 18.34], [9.377, 2.332, 19.835], [8.178, 3.988, 19.574], [6.803, 2.201, 20.006], [1.582, 5.787, 20.054], [2.728, 0.495, 21.644], [5.129, 9.243, 23.658], [1.534, 9.28, 19.942], [9.233, 3.994, 23.233], [2.815, 8.73, 15.79], [1.314, 5.748, 22.13], [9.921, 9.475, 16.226], [1.669, 4.075, 18.163], [9.34, 9.328, 19.643], [1.318, 2.246, 22.129], [0.197, 7.497, 21.84], [6.825, 6.901, 12.55], [6.568, 2.244, 22.138], [1.662, 2.186, 19.96], [9.264, 5.688, 19.827], [3.018, 10.667, 16.015], [8.132, 7.546, 19.524], [5.453, 3.995, 21.845], [6.735, 5.653, 20.044], [1.317, 9.247, 22.128], [0.202, 0.496, 21.839], [-0.12, 5.746, 23.655], [5.126, 5.746, 23.658], [9.613, 3.962, 17.936], [3.063, 4.008, 19.542], [9.231, 7.495, 23.232], [7.979, 0.488, 21.652], [4.15, 2.136, 19.792], [9.712, 7.478, 18.155], [1.719, 7.393, 17.947], [8.151, 0.492, 19.562], [2.726, 3.997, 21.648], [9.236, 0.492, 23.231], [7.939, 5.747, 23.606], [7.942, 2.247, 23.607], [0.182, 9.261, 18.153], [2.686, 5.75, 23.601], [1.776, 0.38, 17.81], [4.866, 6.27, 16.467], [6.566, 9.245, 22.135], [2.721, 7.504, 21.646], [0.2, 3.997, 21.84], [2.689, 2.247, 23.601], [3.978, 7.496, 23.23], [5.13, 2.244, 23.658], [2.87, 7.616, 19.618], [1.435, 0.444, 14.946], [7.939, 9.244, 23.608], [5.693, 5.597, 18.179], [8.799, 1.056, 16.172], [4.28, 0.887, 17.508], [0.835, 2.231, 13.852], [4.392, 3.873, 17.994], [6.874, 3.924, 18.012], [7.593, 6.148, 15.156], [0.347, 2.543, 16.242], [3.951, 6.864, 12.438], [9.115, 8.266, 11.497], [5.753, 9.055, 16.939], [9.742, 0.68, 18.104], [1.878, 6.3, 14.21], [2.864, 3.062, 13.763], [10.246, 4.205, 9.786], [2.755, 6.31, 16.246], [0.776, 8.715, 14.582]]}, "run_times": ["melt and quench of 2 cells with the learned potential PET-MAD, 64 runs (160 atoms): 1,997 to 6,272 s each on 4 vCPUs (AMD EPYC, Intel Xeon).", "r²SCAN relaxation in VASP, 124 runs (160 atoms): 859 to 5,820 s each on 16 vCPUs (AMD EPYC, Intel Xeon).", "HSE06 single point in VASP, 4 runs (160 atoms): 1,174 to 1,704 s each on 16 vCPUs (AMD EPYC).", "r²SCAN relaxation in VASP, with no result as it passed its time limit: 24,004 s on 16 vCPUs (AMD EPYC)."]}